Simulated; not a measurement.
{"formula": "NiMn3Am4O12", "space_group": "P-1", "property": "orbital make-up of the electronic states", "method": {"name": "r²SCAN+U (U = 2.4 eV on Ni and 1.7 eV on Mn), with Löwdin's projections of the states", "program": "our DFT code", "known_error": "In our tests on eleven compounds of Cr to Ni, VASP's U, which acts on other orbitals than our DFT code's, gave the d states 1 to 9 points more of the valence edge, in one made the lowest empty state another band's, and moved the d states' centre up by up to 0.4 eV and the anion's p down by up to 0.6 in the five where those were compared, while another choice of orbitals often changes a share by 10 to 60% of itself."}, "notes": ["Our DFT code projects the states on free atoms' orbitals, made orthogonal by Löwdin's method, and our own script averages over energy, so counts and shares are approximate.", "A shell's centre is the mean energy of the middle 80% of its filled states, over all its element's atoms, and its marks are the means around their 10% and 90% points. Its count includes its share of the bonds, so a formally empty shell has one too.", "What a shell has below the lowest energy that is counted, as in the 2s bands of N, O and F, is left out, so its count can be short.", "Energies are from the Fermi level, and states are counted down to −12 eV. A shell may have gaps between its marks, so its centre is a mean and needn't be a level. Weight in a distant band can pull a mark far out, and the centre too.", "The U lowers the filled states of the shell that it acts on and raises the empty ones, so these figures depend on its size.", "In reality the 5f states of Am are much changed by spin–orbit coupling and by correlation, which are left out, so their figures are only a rough guide.", "Densities of states are of both spins, and are converged to about 5%, except beside narrow peaks and in dips. Those at the Fermi level are averaged over about 0.1 eV, so beside a steep edge they take in its tail.", "The rest of the states lies in shells that aren't named, such as most elements' outer s, or in no orbital, as between the atoms. Most metals' empty p shells aren't projected on, so their neighbours' counts and shares take in part of that weight.", "The d shell of Am is wide enough to take in part of the neighbours' states, so its weight in the filled states and at the Fermi level can be too high.", "The remaining notes are on the crystal's structure and ground state.", "Nearly all the compounds of Am from which the hull is built are copies of like elements' compounds, so a missing competing phase is likelier than usual.", "A partly filled 5f shell has several states in r²SCAN, and a calculation can end in one that is up to 0.1 eV per atom above the lowest, with another gap and another ranking of the magnetic orders. In our tests against measurement, r²SCAN bound trivalent americium too weakly, by about 0.8 eV for each Am atom, and tetravalent by 0.4. So it can make americium divalent where it really isn't.", "The ground state's moments on americium are the spins alone, without the orbital moments that spin–orbit coupling brings. In trivalent americium, the usual kind, the orbital moment cancels the spin, so americium may really have no moment.", "r²SCAN puts the filled 5f levels of americium too high and the empty ones too low, which can close a gap, and then makes its magnetic order unreliable.", "r²SCAN+U can choose the wrong magnetic order, or give one to a crystal that really has none."], "caution": "The crystal's structure or ground state is in some doubt; see the notes after the results.", "structure": {"cell": {"a": 5.387, "b": 5.542, "c": 7.739, "alpha": 89.9, "beta": 90.42, "gamma": 90.7}, "sites": [["Ni", "1a", 0, 0, 0], ["Mn", "1b", 0, 0, 0.5], ["Mn", "1e", 0.5, 0.5, 0], ["Mn", "1h", 0.5, 0.5, 0.5], ["Am", "2i", 0.0058, 0.4513, 0.2468], ["Am", "2i", 0.4966, 0.9556, 0.2482], ["O", "2i", 0.0716, 0.9832, 0.7437], ["O", "2i", 0.205, 0.6865, 0.0336], ["O", "2i", 0.2054, 0.6789, 0.4628], ["O", "2i", 0.3046, 0.1872, 0.4647], ["O", "2i", 0.315, 0.2051, 0.0363], ["O", "2i", 0.4247, 0.4812, 0.7584]], "relaxed_in": "r²SCAN+U (U = 2.4 eV on Ni and 1.7 eV on Mn)", "starting_structure": "a guess, made by putting other elements into another crystal's structure, with its cell estimated from like compounds, by learned potentials and a fit to DFT's volumes"}, "values": {"filled_shells": {"Ni 3d": {"electrons_per_atom": 8.2, "centre_eV": -4.34, "lower_mark_eV": -6.8, "upper_mark_eV": -2.4}, "Mn 3d": {"electrons_per_atom": 4.9, "centre_eV": -4.83, "lower_mark_eV": -6.9, "upper_mark_eV": -1.9}, "Am 6d": {"electrons_per_atom": 1.1, "centre_eV": -4.87, "lower_mark_eV": -6.8, "upper_mark_eV": -2.5}, "Am 5f": {"electrons_per_atom": 6.2, "centre_eV": -0.94, "lower_mark_eV": -2.6, "upper_mark_eV": -0.4}, "O 2p": {"electrons_per_atom": 4.9, "centre_eV": -4.32, "lower_mark_eV": -6.6, "upper_mark_eV": -2.3}}, "states_at_the_fermi_level_per_eV_per_atom": 0.025, "mean_states_per_eV_per_atom_in_ranges_from_the_fermi_level": {"−1.5 to 0 eV": 0.85, "−0.3 to 0 eV": null, "0 to 0.3 eV": null, "0 to 1.5 eV": 0.24}, "shares_at_the_fermi_level_percent": {"Am 5f": 53, "O 2p": 22, "Mn 3d": 18, "Am 6d": 1, "the rest": 4}, "states_at_the_fermi_level_per_eV_per_atom_of_its_element": {"Ni 3d": 0.002, "Mn 3d": 0.03, "Am 6d": 0.001, "Am 5f": 0.066, "O 2p": 0.009}}, "ground_state": {"method": "r²SCAN+U", "program": "our DFT code", "energy_above_hull_meV_per_atom": 34, "magnetic_order": "ferrimagnetic"}, "notes_on_the_results": {"notes": ["No value is given for the mean density of states from 0 to 0.3 eV, since the k-mesh may be too coarse for it.", "No mean is given from −0.3 to 0 eV, since so many states lie near the range's far end that the table's steps of 0.05 eV, with a slight error in the Fermi level, could change it by over a tenth.", "Within 1.5 eV of the Fermi level the density of states, per eV and atom and averaged over about 0.1 eV, is highest (1.38) at −0.55 eV. It stays above half of that from −0.72 to −0.28 eV. Within 1.5 eV of the Fermi level it is lowest (0.020) at +0.05 eV.", "The remaining notes are on the crystal's structure and ground state.", "The lowest calculated mixture of competing phases rests on the fitted energy of Ni, with which that metal's compounds are usually off by 0.1 eV for each of its atoms, and seldom by over 0.3. Alloys and other metal-rich compounds of Ni are left out in r²SCAN+U, and one of them might lower the mixture.", "The electrons with a U may settle in several states, and this is the lowest that a search found in this cell.", "The crystal comes out as a metal with its U, which suits insulators: a U favours moments, and an order of charges or orbitals that would open a gap can be missed.", "r²SCAN+U can leave a compound of trivalent Mn without a gap, and in another magnetic order, where the real one is an insulating antiferromagnet."]}, "run_times": {"this_property": ["Our DFT code, r²SCAN+U single point with density of states (20 atoms, 245 k-points, 1,296-point k-mesh for the density of states, spin-polarised): 11 min on 16 vCPUs (Intel Xeon)."]}}